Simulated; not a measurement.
{"formula": "SrICl", "space_group": "P2_1/m", "property": "refractive index and optical absorption", "method": {"name": "r²SCAN with spin–orbit coupling, by independent particles, with the shift that would give HSE06's gap without the coupling, and without excitons, local fields or phonons", "program": "dft", "known_error": "In our tests it missed 15 measured gaps of compounds of Tl, Pb or Bi by 0.4 eV on average, mostly too low, and eight refractive indices were 4% too high."}, "notes": ["Each transition is smeared by 0.1 eV, which limits how well an onset is placed.", "The onsets rest on HSE06's gap, which is too narrow in such halides, and leave out excitons, which lower a real edge and so take back part of that error. In our tests on five, that gap lay from 1.5 eV under the measured edge of absorption to 0.3 above it.", "The remaining notes are on the crystal's structure and ground state.", "The gap of a halide in r²SCAN+rVV10 is typically 25 to 35% too narrow, by our tests.", "With spin–orbit coupling a gap in r²SCAN+rVV10 is usually too narrow, so it needn't be nearer the real one than the gap without."], "caution": "The crystal's structure or ground state is in some doubt; see the notes after the results.", "values": {"refractive_index_at_long_wavelengths": 1.81, "electronic_permittivity": 3.28, "refractive_index_at_589_nm": 1.85, "refractive_index_at_589_nm_by_polarisation": {"nearly perpendicular to the ab plane": 1.84, "along b": 1.84, "at 4° from a": 1.88}, "birefringence_at_long_wavelengths": 0.033, "birefringence_at_589_nm": 0.04, "abbe_number": 29, "onset_of_direct_absorption_at_1_per_μm_eV": 5.25, "onset_above_band_gap_eV": 0.16, "onset_of_direct_absorption_at_10_per_μm_eV": 5.62, "direct_absorption_at_589_nm_per_μm": 0, "efficiency_of_an_ideal_solar_cell_0.5_μm_thick_by_direct_absorption_percent": 0.0}, "structure": {"cell": {"a": 6.396, "b": 4.68, "c": 7.85, "beta": 109.06}, "sites": [["Sr", "2e", 0.1579, 0.25, 0.2605], ["I", "2e", 0.7172, 0.25, 0.4078], ["Cl", "2e", 0.776, 0.25, 0.9299]], "relaxed_in": "r²SCAN+rVV10", "starting_structure": "a calculated one from the Alexandria database"}, "ground_state": {"method": "r²SCAN+rVV10", "program": "dft", "energy_above_hull_meV_per_atom": 64, "magnetic_order": "none"}, "notes_on_the_results": {"notes": ["Every transition is moved up by 0.38 eV, which without the coupling would make the least direct gap 5.39 eV, as in HSE06. The coupling narrows r²SCAN's least direct gap by 0.29 eV, to 4.73 eV, which the shift makes 5.10 eV. It narrows r²SCAN's band gap by 0.27 eV, and the same change turns the 5.36 eV in HSE06 into 5.09 eV.", "Some polarisation reaches 1 per μm at 5.18 eV, and at 5.42 eV all of them do, a spread of 0.23 eV. The first polarisation lies at 4° from a and the last nearly perpendicular to the ab plane, 89° apart.", "Up to 12 eV, the mean ε₂, smoothed by 0.1 eV, has a peak of 5.8 at 8.2 eV.", "Without the coupling, by the same functional and shift, absorption would reach 1 per μm at 5.48 eV, which is 0.12 eV above its band gap of 5.36 eV; the spread between polarisations would be 0.32 eV; the index at 589 nm would be 1.85; the Abbe number would be 29.3; a film's efficiency would be 0.0%.", "The remaining notes are on the crystal's structure and ground state.", "The crystal lies 64 meV per atom above another structure of this formula, one from the Materials Project in space group Pnma."]}, "run_times": {"this_property": ["r²SCAN single point, 2 runs (6 atoms): 6 s (40 k-points) and 10 s (160 k-points) on 4 vCPUs (Intel Xeon).", "r²SCAN single point with band energies, 4 runs (6 atoms, 40 k-points): from 9 s (bands at 15 k-points) to 15 s (bands at 29 k-points) on 4 vCPUs (Intel Xeon), summing to 47 s.", "HSE06 single point with band energies (6 atoms, 24 k-points, bands at 7 k-points): 12 s on 16 vCPUs (Intel Xeon).", "r²SCAN+SOC single point with band energies (6 atoms, 40 k-points, with a search for the band edges over many further k-points): 9 s on 16 vCPUs (Intel Xeon).", "r²SCAN+SOC single point with independent-particle optics (6 atoms, 72 k-points, 1,944-point k-mesh for the optics, 166 bands): 5.0 min on 16 vCPUs (Intel Xeon).", "r²SCAN single point with independent-particle optics (6 atoms, 72 k-points, 1,944-point k-mesh for the optics, 83 bands): 47 s on 16 vCPUs (Intel Xeon).", "r²SCAN single point with independent-particle optics (6 atoms, 72 k-points, 36-point k-mesh for the optics, 83 bands, k·p interpolation between the k-points): 53 s on 4 vCPUs (Intel Xeon).", "Together these used 1.8 vCPU-hours."]}}